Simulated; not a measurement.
{"formula": "Pd3Se", "space_group": "Cmcm", "property": "surface energy and work function", "of": {"face": "(0 0 1)", "termination": "half a plane of Pd, with Pd2Se at 1.55 Å beneath it as cut"}, "method": {"name": "r²SCAN on a slab", "program": "dft", "known_error": "In our r²SCAN tests, work functions were 0.2 eV too low on average and up to 0.7 (37 faces of 16 crystals), and five elements' mean surface energies within 21% of measurement; compounds' are untested."}, "notes": ["The surface stress is rough: in our test on one face of a metal, it went from 0.8 to 1.9 N/m with the mesh and the thickness.", "The cut leaves half of one plane on each side, and a face that ends in a whole plane can have very different values.", "The cut breaks 18.6 Pd–Pd (2.82 to 2.96 Å) and 4.7 Pd–Se (2.41 Å) bonds per nm², for the two new faces together.", "The slab is bare and stoichiometric. A learned potential (PET-OMat) chose its cut and starting positions, from which r²SCAN relaxed it. A reconstruction may have been missed, and no other thickness was tried."], "structure": {"cell": {"a": 7.689, "b": 5.586, "c": 6.205}, "sites": [["Pd", "4a", 0, 0, 0], ["Pd", "8g", 0.1978, 0.3225, 0.25], ["Se", "4c", 0, 0.6691, 0.25]], "relaxed_in": "r²SCAN", "starting_structure": "a calculated one from the Alexandria database", "slab": {"atoms": 48, "thickness_A": 18.6, "surface_cell": {"a": 4.75, "b": 9.22, "gamma": 101.3}}}, "values": {"surface_energy_J_per_m2": 0.86, "work_function_eV": 4.72, "tensile_surface_stress_averaged_over_directions_N_per_m": 1.4, "outer_atoms_move_out_from_slab_middle_A": {"Pd": -0.34}}, "ground_state": {"method": "r²SCAN", "program": "dft", "energy_above_hull_meV_per_atom": 20, "magnetic_order": "none"}, "notes_on_the_results": {"notes": ["Another cut of this face gives 0.88 J/m², as the mean of its two sides."]}, "run_times": {"this_property": ["The learned potential PET-OMat, first guess at the structure, which DFT may not use (8 atoms): 11 s on 4 vCPUs (AMD EPYC).", "The learned potential PET-OMat, screening and relaxations of candidate slabs, 3 runs (at most 112 atoms): from 72 s (1 face) to 8.2 min (15 faces) on 16 vCPUs (AMD EPYC), summing to 11 min.", "r²SCAN relaxation in a fixed cell, 4 runs (cell with vacuum): from 32 s (24 atoms, 48 k-points, 4 steps) to 2.1 min (48 atoms, 32 k-points, 5 steps) on 16 vCPUs (AMD EPYC), summing to 5.8 min.", "r²SCAN single point, 8 runs: from 14 s (8 atoms, 1,584 k-points) to 1.9 min (48 atoms, 72 k-points, cell with vacuum) on 16 vCPUs (AMD EPYC), summing to 6.8 min.", "Together these used 6.3 vCPU-hours.", "These runs were for 4 cuts of its faces together."]}}